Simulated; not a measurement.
{"formula": "BaSO4", "space_group": "P2_1/c", "property": "refractive index and optical absorption", "method": {"name": "r²SCAN by independent particles, moved to HSE06's gap, without excitons, local fields, phonons or spin–orbit coupling", "program": "dft", "known_error": "In our tests on 54 crystals with direct gaps over 1.2 eV, it missed the refractive index measured below the gap by 3% on average, while Abbe numbers were about a quarter too high, and absorption near the edge was often only half the measured."}, "notes": ["The onsets share the error of HSE06's gap. In our tests on 19 crystals other than halides to which it gave over 6 eV, HSE06 missed the measured gap, mostly an edge of absorption, by 0.65 eV on average, and was usually too narrow.", "The remaining notes are on the crystal's structure and ground state.", "The gap in r²SCAN is typically 20 to 30% too narrow, by our tests."], "values": {"refractive_index_at_long_wavelengths": 1.64, "electronic_permittivity": 2.69, "refractive_index_at_589_nm": 1.65, "refractive_index_at_589_nm_by_polarisation": {"along b": 1.64, "nearly perpendicular to the ab plane": 1.65, "at 6° from a": 1.67}, "birefringence_at_long_wavelengths": 0.027, "birefringence_at_589_nm": 0.028, "abbe_number": 77, "onset_of_direct_absorption_at_1_per_μm_eV": 8.42, "onset_above_band_gap_eV": 0.56, "onset_of_direct_absorption_at_10_per_μm_eV": 8.58, "direct_absorption_at_589_nm_per_μm": 0, "efficiency_of_an_ideal_solar_cell_0.5_μm_thick_by_direct_absorption_percent": 0.0}, "measured": ["Measured on BaSO4 (barite, Pnma): refractive index 1.636 (at 589 nm, single value).", "Measured on BaSO4 (baryte, Pnma): refractive index 1.648 (at 589.3 nm).", "Measured on BaSO4 (barite): refractive index 1.636 (single value listed for biaxial crystal).", "Measured on BaSO4 (baryte, Pnma): refractive index 1.648 (at 589.3 nm, birefringent).", "Measured on BaSO4 (baryte, Pnma): size of the birefringence 0.012 (single crystal, at 589 nm)."], "structure": {"cell": {"a": 6.929, "b": 7.49, "c": 8.909, "beta": 127.6}, "sites": [["Ba", "4e", 0.1837, 0.166, 0.2824], ["S", "4e", 0.2951, 0.6729, 0.1885], ["O", "4e", 0.1184, 0.6765, 0.6239], ["O", "4e", 0.2116, 0.5243, 0.2447], ["O", "4e", 0.2991, 0.6226, 0.0294], ["O", "4e", 0.4567, 0.229, 0.151]], "relaxed_in": "r²SCAN", "starting_structure": "a calculated one from the Alexandria database"}, "ground_state": {"method": "r²SCAN", "program": "dft", "energy_above_hull_meV_per_atom": 22, "magnetic_order": "none"}, "notes_on_the_results": {"notes": ["Every transition is moved up by 1.14 eV, which makes the least direct gap 7.89 eV, as in HSE06. The band gap in HSE06 is 7.86 eV, and without phonons nothing is absorbed between the two.", "The transition across r²SCAN's least direct gap, at Γ, is forbidden or nearly so: its Kane energy 2|p|²/m is under 0.01 eV. The first transition at that point whose mean Kane energy is 1 eV or more lies 0.87 eV higher.", "Direct absorption that is under 1 per μm, but can still matter in a thick piece, begins at the least direct gap of 7.89 eV.", "The polarisations' onsets lie close together: their spread, from where one reaches 1 per μm to where all do, is 0.03 eV.", "Up to 15 eV, the mean ε₂, smoothed by 0.1 eV, has peaks of 4.0 at 11.7 eV and 2.9 at 14.4 eV.", "The remaining notes are on the crystal's structure and ground state.", "The crystal lies 22 meV per atom above another structure of this formula, a measured one (COD 8107510) in space group Pnma."]}, "run_times": {"this_property": ["HSE06 single point with band energies (24 atoms, 20 k-points, bands at 8 k-points): 25 s on 16 vCPUs (AMD EPYC).", "r²SCAN single point with independent-particle optics (24 atoms, 48 k-points, 188 bands, k·p interpolation between the k-points): 95 s on 4 vCPUs (AMD EPYC).", "r²SCAN single point with independent-particle optics (24 atoms, 48 k-points, 1 k-point for the optics, 77 empty bands): 27 s on 4 vCPUs (Intel Xeon).", "Together these used 15 vCPU-minutes."]}}